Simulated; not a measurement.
{"material": "amorphous Si₄₀Al₃₁Hf₂₉ oxide", "nominal_atomic_percent": {"Al": 10.9, "Hf": 10.19, "O": 64.85, "Si": 14.06}, "how_its_cells_were_made": "The learned potential PET-MAD-S 1.6 cooled 6 melts of about 100 atoms (starting temperature 4100 to 4500 K) at 89 to 98 K/ps, with its pressure corrected to DFT's, to 45% of their starting temperature, and then to 300 K in a few ps. VASP, in r²SCAN+rVV10 without spin, then relaxed each glass's atoms and volume at 0 K. Springs kept the hot anions from pairing. So fast a quench leaves more disorder than a real glass has, and the composition may really crystallise or unmix.", "cell": "Number 1 of 6. One cell's values scatter about the glass's.", "atoms_in_the_cell": {"Al": 10, "Hf": 10, "O": 63, "Si": 14}, "structure": {"method": "A learned potential's quench, last relaxed in r²SCAN+rVV10 by our DFT code.", "cubic_cell_side_angstrom": 10.662, "positions_angstrom": {"Al": [[2.11, 3.08, 9.79], [10.16, 3.98, 1.27], [9.68, 7.22, 1.46], [7.91, 9.55, 8.18], [5.6, 8.91, 8.93], [5.79, 6.07, 2.87], [10.01, 4.6, 4.91], [5.94, 3.31, 8.94], [5.24, 1.74, 3.05], [10.32, 2.01, 3.36]], "Hf": [[7.46, 3.93, 3.69], [4.27, 8.89, 2.54], [6.24, 8.53, 5.32], [2.57, 3.35, 4.2], [10.13, 7.31, 6.76], [4.72, 6.41, 10.34], [10.46, 4.74, 8.6], [1.37, 6.42, 3.15], [6.52, 0.44, 0.31], [1.98, 7.83, 9.0]], "O": [[1.28, 9.09, 10.31], [10.22, 5.26, 6.61], [8.64, 3.51, 5.5], [3.97, 1.5, 4.43], [8.66, 7.94, 8.14], [5.86, 7.71, 3.43], [9.62, 3.65, 3.23], [4.66, 10.37, 9.44], [10.56, 1.27, 9.87], [2.38, 7.18, 6.98], [1.06, 4.85, 4.5], [0.32, 9.05, 6.89], [4.19, 7.86, 8.57], [9.07, 0.08, 8.17], [8.4, 0.73, 0.8], [7.06, 9.62, 9.74], [2.41, 9.87, 8.08], [9.51, 2.73, 7.9], [7.13, 10.13, 4.6], [5.85, 4.88, 4.13], [6.57, 2.96, 1.9], [2.63, 1.46, 9.37], [2.16, 10.44, 5.49], [0.63, 7.96, 1.89], [1.92, 3.97, 8.22], [2.62, 9.78, 1.89], [8.62, 3.82, 0.45], [8.8, 7.41, 0.03], [10.49, 5.67, 1.79], [10.6, 7.26, 4.63], [4.15, 5.47, 7.96], [4.51, 9.64, 4.73], [8.31, 7.83, 5.54], [6.47, 7.14, 9.32], [3.29, 3.91, 5.94], [6.67, 2.01, 4.14], [4.09, 0.66, 6.98], [4.38, 3.03, 8.26], [8.66, 5.66, 4.27], [5.01, 7.13, 6.07], [0.35, 6.69, 8.6], [0.55, 3.9, 10.35], [3.06, 7.39, 3.16], [8.65, 5.46, 8.93], [2.3, 4.66, 2.45], [6.4, 9.23, 7.31], [4.62, 5.51, 1.61], [7.01, 3.58, 7.61], [7.2, 5.37, 1.95], [5.36, 0.26, 2.04], [7.78, 1.31, 6.37], [3.37, 3.8, 0.1], [0.67, 1.0, 7.28], [2.76, 6.56, 10.25], [9.16, 0.99, 4.06], [10.56, 2.18, 1.59], [1.16, 2.1, 4.18], [4.9, 8.05, 0.78], [8.71, 7.86, 2.76], [0.03, 10.39, 1.47], [4.03, 3.01, 2.59], [6.39, 1.97, 9.89], [6.1, 4.57, 10.27]], "Si": [[3.61, 4.22, 1.6], [8.11, 6.92, 9.35], [1.23, 9.34, 1.23], [9.0, 7.24, 4.18], [7.74, 0.9, 4.78], [10.12, 1.22, 8.32], [7.11, 4.12, 0.85], [9.98, 0.94, 0.69], [3.51, 0.42, 8.54], [3.42, 4.05, 7.51], [1.36, 10.26, 6.86], [8.15, 2.81, 6.87], [3.73, 0.24, 5.43], [3.94, 6.91, 7.18]]}}, "density": {"method": "The volume that VASP's r²SCAN+rVV10 gave after the learned potential's quench.", "known_error": "It was 4% from the measured density (root mean square) in 45 oxide glasses and dense films.", "g_per_cm3": 4.73}, "thermal_conductivity": {"method": "Calculated by the harmonic theory of Allen and Feldman, in r²SCAN+rVV10 without spin, by our plane-wave PAW DFT code. That relaxed the cell's atoms again at its volume, to 0.003 eV/Å, and found its force constants by perturbation theory, at 500 eV and Γ. They were interpolated to 4×4×4 wavevectors, with the long-ranged forces of the Born charges. A mode's diffusivity sums its couplings to the others by the heat flux, and we gave that sum's delta function a Gaussian's standard deviation of 1.4 meV, which is four spacings of the lower half of the modes. The modes have Bose–Einstein statistics, and the structure is frozen at every temperature. Anharmonicity, the long free paths of sound waves, any electrons' heat and a film's interfaces are left out.", "known_error": "It usually reads low, and it failed its check on films. For about 55 bulk oxide glasses at room temperature, it gave a median 0.8 of the measured value, and 0.65 to 1.1 for eight in ten. About a quarter of those were measured as diffusivities, which we multiplied by our own heat capacities. For 19 oxide and nitride films the median was 0.8 too, but that range was 0.5 to 1.6, and it predicted the changes between one laboratory's films no better than assuming none. In–Zn and In–Ga–Zn oxides read 0.45 to 0.75, and no oxide of Hf or Zr could be checked. Other temperatures are nearly unchecked, and the cold values can be much lower still, as Si₃N₄'s was at 100 K.", "at_300_k_w_per_m_k": 0.757, "along_x_y_and_z_at_300_k_w_per_m_k": [0.778, 0.732, 0.76], "by_temperature_w_per_m_k": {"100 K": 0.35, "150 K": 0.502, "200 K": 0.613, "250 K": 0.695, "300 K": 0.757, "400 K": 0.839, "500 K": 0.889, "600 K": 0.921}}, "dielectric_response": {"method": "Perturbation theory in r²SCAN+rVV10 by our DFT code, on a shifted 2×2×2 mesh, with the ions' part from the harmonic modes at Γ. One soft mode can dominate that part in a cell.", "known_error": "These weren't themselves checked against measurements. In 356 oxide cells both constants were a median 2% above those of a method in VASP, whose static constant erred by about 25% against measured oxides. That one was 1.6 to 1.8 times too high for five of nine films with much La or Zr, and only 0.4 to 0.6 of the four highest measured constants, those of Nb₂O₅, SrTa₂O₆, LaLuO₃ and a bismuth borate.", "electronic_dielectric_constant": 2.98, "static_dielectric_constant": 9.09, "mean_born_charges_e": {"Al": 2.88, "Hf": 4.56, "O": -1.92, "Si": 3.34}}, "run_times": ["r²SCAN+rVV10 relaxation, perturbation theory with a field and Allen–Feldman sums in our DFT code (97 atoms): 447 s on 16 vCPUs (AMD EPYC)."]}